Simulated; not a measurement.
{"material": "P4/mmm BaNb₄O₆(001) on Pm-3m NbIr₃(100)", "family": "joints between two conductors", "design": {"substrate": "NbIr3", "film": "BaNb4O6", "fit": 1}, "method": "One abrupt interface between two stoichiometric slabs in vacuum, at 0 K, with the film strained to the substrate. Indices are on the axes of each space group's standard setting. Each crystal was relaxed beforehand in r²SCAN+rVV10 in VASP. The learned potential PET-MAD ranked its faces and endings, and with D3 chose the arrangement, and but for magnetic metals and some other magnets set the film's thinning and inner displacements and each slab's far face, which DFT holds as they are. r²SCAN+rVV10 in our DFT code (PAW, 480 eV, dipole correction) relaxed up to 6 Å on each side of the interface, and the same atoms of each slab alone, for up to three pairs of endings. The values are those of the pair with the highest work of separation less the cost of its two cuts, which is the potential's less what the bare slabs gain in DFT.", "check_against_measurements": {"summary": "The works were compared with published values for 30 pairs. The 6 pairs of solid elements, whose values rest on estimated surface energies, were 0.27 J/m² off (root mean square), but the 24 of a metal on a carbide, nitride or boride, mostly measured as liquid drops and then raised by 28% (the median by which the solid metals' calculated surface energies exceed their liquids' measured surface tensions), were 1.3 J/m² too high on average, and their differences hardly beat predicting none (1.15 against 1.26 J/m²). The work functions of 41 faces, nearly all of elements, were 0.31 eV off, and 0.11 eV too low on average. Works between other compounds, and the distance, are unchecked. About a fifth of the library was added after this comparison: most of its magnets, ordered alloys and semimetals, every crystal of over 24 atoms, and those with Pr, Nd or a noble gas.", "properties": {"work of separation": {"bar": "missed, with an error in a change of 1.18 J/m², against a bar of 0.45 and 1.44 for predicting no change", "least_change_taken_as_resolved": "1.45 J/m²"}, "contact potential": {"bar": "missed, with an error in a change of 0.41 eV, against a bar of 0.30 and 0.82 for predicting no change", "least_change_taken_as_resolved": "0.45 eV"}}}, "warnings": ["Nothing tests how far the two crystals would react in time, or whether this interface could be grown. Other faces, endings or oxygen contents can give very different values."], "substrate": {"formula": "NbIr3", "space_group": "Pm-3m", "lattice_lengths_A": [3.888, 3.888, 3.888], "face": "(100)", "cells_in_the_ending": 1, "outer_planes_before_relaxing": "NbIr, Ir₂ at 1.9 Å", "on_the_relaxed_bare_face": "each element's outermost atom lies at a depth of 0.0 Å for Nb and 0.1 Å for Ir", "bare_work_function_eV": 5.05}, "film": {"formula": "BaNb4O6", "space_group": "P4/mmm", "lattice_lengths_A": [4.181, 4.181, 8.195], "face": "(001)", "cells_in_the_ending": 1, "outer_planes_before_relaxing": "NbO₂, Nb₂O at 2.1 Å", "on_the_relaxed_bare_face": "each element's outermost atom lies at a depth of 0.0 Å for O, 0.1 Å for Nb and 6.0 Å for Ba", "note": "The lattice lengths are the unstrained crystal's, and the bare levels the strained film's.", "bare_work_function_eV": 3.55}, "fit": "4 cells of BaNb₄O₆(001) on 5 of NbIr₃(100), with [010] along [012], in 75.6 Å² and 148 atoms; the film is strained by +4.0% and +4.0% in the plane and −2.8% along its normal", "values": {"work_of_separation_J_per_m2": 2.18, "shortest_distance_across_A": 2.15, "contact_potential_eV": -1.5}, "standard_errors": {"work_of_separation_J_per_m2": 0.03, "contact_potential_eV": 0.01, "shortest_distance_across_A": 0.16}, "definitions": {"work_of_separation_J_per_m2": "The energy to part the interface into two relaxed slabs, with the film still strained.", "shortest_distance_across_A": "The shortest distance between an atom of the substrate and one of the film.", "contact_potential_eV": "The film's work function less the substrate's, on the bare faces that join.", "standard_errors": "Rough allowances for tied endings, a field in a slab, charge in r²SCAN's bands or a semimetal's gap on the k-mesh. They aren't statistical, and leave out the method's own error."}, "search": ["the learned potential PET-MAD, with D3's dispersion, relaxed 32 placings of 4 pairs of endings, and has a work of separation of 2.41 J/m² for this one", "NbIr₃ ends, before relaxing and in one cell of its face, in NbIr, Ir₂ at 1.9 Å", "BaNb₄O₆ ends, before relaxing and in one cell of its face, in NbO₂, Nb₂O at 2.1 Å"], "other_endings": ["in the same DFT with NbIr₃ ending in Ir₂, NbIr at 1.9 Å, which ranks 0.04 J/m² behind: contact potential −1.48 eV and work of separation 2.13 J/m², with a bare work function of 5.03 eV for NbIr₃ and Nb–Ir nearest across (its joined cell's furthest atom, of Nb, moved 0.48 Å)", "in the same DFT with BaNb₄O₆ ending in BaO, NbO₂ at 2.0 Å, which ranks 0.56 J/m² behind: contact potential −3.55 eV and work of separation 1.63 J/m², with a bare work function of 1.50 eV for BaNb₄O₆ and O–Nb nearest across (its joined cell's furthest atom, of Nb, moved 1.01 Å)", "another pair of endings ties with the first, in this ranking or in the potential's alone, so its values could have come first"], "bonding": "shortest distance across 2.15 Å (O–Nb, the film's atom first); contacts within 1.17 times their covalent radii and 0.7 Å of both atoms' shortest: O–Nb 5.3 per nm² at 2.15–2.16 Å, Nb–Ir 5.3 per nm² at 2.57 Å", "structure": {"cell_A": [[3.888, 7.776, 0.0], [-7.776, 3.888, 0.0], [0.0, 0.0, 40.32]], "symbols": "Ir Ir Nb Ir Ir Ir Nb Ir Ir Ir Nb Ir Ir Ir Nb Ir Ir Ir Nb Ir Ir Ir Nb Ir Ir Ir Nb Ir Ir Ir Nb Ir Ir Ir Nb Ir Ir Ir Nb Ir Ir Ir Nb Ir Ir Ir Nb Ir Ir Ir Nb Ir Ir Ir Nb Ir Ir Ir Nb Ir Ba O O O Nb Nb Nb O Nb O O Ba O O O Nb Nb Nb O Nb O O Ba O O O Nb Nb Nb O Nb O O Ba O O O Nb Nb Nb O Nb O O Ba O O O Nb Nb Nb O Nb O O Ba O O O Nb Nb Nb O Nb O O Ba O O O Nb Nb Nb O Nb O O Ba O O O Nb Nb Nb O Nb O O", "substrate_atoms": 60, "positions_from_the_learned_potential_A": [[-3.89, 5.83, 7.18], [-1.94, 3.89, 7.18], [-3.89, 3.89, 8.94], [-1.94, 5.83, 9.0], [-3.89, 5.83, 10.98], [-1.94, 3.89, 10.98], [-3.88, 3.89, 12.87], [-1.95, 5.83, 12.9], [-3.86, 5.85, 14.84], [-1.95, 3.89, 14.92], [-3.84, 4.11, 16.95], [-1.98, 5.94, 16.71], [-3.89, 9.72, 7.18], [-1.94, 7.77, 7.18], [-3.89, 7.78, 8.94], [-1.94, 9.72, 9.0], [-3.89, 9.72, 10.98], [-1.94, 7.77, 10.98], [-3.89, 7.79, 12.87], [-1.95, 9.72, 12.9], [-3.89, 9.72, 14.92], [-1.95, 7.8, 14.86], [-4.11, 7.81, 16.95], [-1.84, 9.75, 16.71], [0.0, 1.94, 7.18], [-5.83, 3.89, 7.18], [-7.77, 3.89, 8.94], [-5.83, 5.83, 9.0], [-0.0, 1.94, 10.98], [-5.83, 3.89, 10.98], [-3.88, 11.65, 12.87], [-5.83, 5.83, 12.92], [-0.03, 1.92, 14.84], [-5.81, 3.86, 14.84], [-7.56, 3.84, 16.94], [-5.83, 5.83, 16.6], [0.0, 5.83, 7.18], [-5.83, 7.77, 7.18], [0.0, 3.89, 8.94], [1.94, 5.83, 9.0], [-0.0, 5.83, 10.98], [1.94, 3.89, 10.98], [-0.01, 3.88, 12.87], [1.95, 5.83, 12.9], [-0.03, 5.83, 14.86], [1.92, 3.92, 14.84], [-0.04, 3.67, 16.94], [1.84, 5.8, 16.71], [-3.89, 1.94, 7.18], [1.95, 7.77, 7.18], [0.0, 7.78, 8.94], [-1.94, 1.94, 9.0], [-0.0, 9.72, 10.98], [1.94, 7.77, 10.98], [-0.0, 7.78, 12.9], [-1.94, 1.95, 12.91], [-3.86, 1.95, 14.86], [1.95, 7.75, 14.86], [0.0, 7.77, 16.74], [-1.91, 1.84, 16.71], [-5.83, 5.83, 32.96], [-2.92, 6.78, 33.14], [-4.85, 7.78, 31.29], [-3.89, 4.85, 31.29], [-2.91, 6.8, 31.17], [-4.86, 7.77, 29.17], [-3.88, 4.87, 29.17], [-5.83, 5.83, 29.21], [-2.91, 6.8, 27.24], [-4.86, 7.77, 27.11], [-3.88, 4.86, 27.11], [-5.83, 5.83, 25.2], [-2.91, 6.8, 25.2], [-4.88, 7.73, 23.23], [-3.92, 4.88, 23.23], [-2.95, 6.78, 23.17], [-4.82, 7.76, 21.11], [-3.9, 4.82, 21.11], [-5.83, 5.83, 21.05], [-2.65, 6.63, 19.14], [-4.53, 7.75, 19.03], [-3.9, 4.52, 19.03], [-3.89, 9.72, 32.96], [-4.86, 2.9, 33.14], [-6.8, 3.89, 31.29], [-1.94, 8.74, 31.29], [-4.86, 2.91, 31.17], [-6.8, 3.88, 29.17], [-1.93, 8.76, 29.17], [-3.89, 9.72, 29.21], [-4.86, 2.91, 27.24], [-6.8, 3.89, 27.11], [-1.94, 8.74, 27.11], [-3.88, 9.72, 25.2], [-4.86, 2.91, 25.2], [-6.78, 3.92, 23.22], [-1.97, 8.76, 23.39], [-4.87, 2.95, 23.17], [-6.83, 3.89, 21.11], [-1.94, 8.75, 21.35], [-3.89, 9.72, 21.25], [-5.02, 2.64, 19.14], [-7.15, 3.91, 19.03], [-1.87, 8.46, 19.32], [-1.94, 3.89, 32.96], [0.97, 4.84, 33.14], [-0.97, 5.83, 31.29], [0.0, 2.91, 31.29], [0.97, 4.86, 31.17], [-0.97, 5.83, 29.17], [0.01, 2.93, 29.17], [-1.94, 3.88, 29.21], [0.97, 4.86, 27.24], [-0.97, 5.83, 27.11], [0.0, 2.91, 27.11], [-1.94, 3.89, 25.2], [0.97, 4.86, 25.2], [-0.99, 5.79, 23.39], [0.04, 2.89, 23.23], [1.0, 4.82, 23.18], [-0.97, 5.83, 21.34], [0.01, 2.95, 21.11], [-1.94, 3.88, 21.25], [1.15, 5.12, 19.14], [-0.69, 5.89, 19.32], [0.02, 3.24, 19.03], [0.0, 7.78, 32.96], [-0.98, 0.95, 33.14], [-2.91, 1.95, 31.29], [1.94, 6.8, 31.29], [-0.97, 0.97, 31.17], [-2.92, 1.94, 29.17], [1.95, 6.82, 29.17], [0.0, 7.77, 29.21], [-0.97, 0.97, 27.24], [-2.91, 1.94, 27.11], [1.95, 6.8, 27.11], [0.0, 7.77, 25.2], [-0.97, 0.97, 25.2], [-2.89, 1.97, 23.39], [1.98, 6.78, 23.38], [-0.93, 0.99, 23.18], [-2.9, 1.94, 21.35], [1.94, 6.8, 21.34], [0.0, 7.77, 21.42], [-1.24, 1.14, 19.14], [-3.2, 1.86, 19.33], [1.87, 7.08, 19.32]], "relaxed_positions_A": [[-3.89, 5.83, 7.18], [-1.94, 3.89, 7.18], [-3.89, 3.89, 8.94], [-1.94, 5.83, 9.0], [-3.89, 5.83, 10.98], [-1.94, 3.89, 10.98], [-3.89, 3.89, 12.88], [-1.95, 5.84, 12.91], [-3.89, 5.85, 14.87], [-1.94, 3.89, 14.86], [-3.76, 3.98, 16.9], [-1.98, 5.9, 16.7], [-3.89, 9.72, 7.18], [-1.94, 7.77, 7.18], [-3.89, 7.78, 8.94], [-1.94, 9.72, 9.0], [-3.89, 9.72, 10.98], [-1.94, 7.77, 10.98], [-3.89, 7.78, 12.88], [-1.94, 9.72, 12.91], [-3.89, 9.72, 14.86], [-1.95, 7.79, 14.87], [-3.98, 7.91, 16.9], [-1.87, 9.76, 16.7], [0.0, 1.94, 7.18], [-5.83, 3.89, 7.18], [-7.77, 3.89, 8.94], [-5.83, 5.83, 9.0], [-0.0, 1.94, 10.98], [-5.83, 3.89, 10.98], [-3.88, 11.66, 12.88], [-5.83, 5.83, 12.91], [0.01, 1.92, 14.87], [-5.81, 3.89, 14.87], [-7.68, 3.75, 16.9], [-5.83, 5.83, 16.7], [0.0, 5.83, 7.18], [-5.83, 7.77, 7.18], [0.0, 3.89, 8.94], [1.94, 5.83, 9.0], [-0.0, 5.83, 10.98], [1.94, 3.89, 10.98], [-0.0, 3.88, 12.88], [1.94, 5.82, 12.91], [-0.01, 5.83, 14.87], [1.92, 3.88, 14.87], [-0.13, 3.8, 16.9], [1.87, 5.79, 16.7], [-3.89, 1.94, 7.18], [1.95, 7.77, 7.18], [0.0, 7.78, 8.94], [-1.94, 1.94, 9.0], [-0.0, 9.72, 10.98], [1.94, 7.77, 10.98], [-0.0, 7.77, 12.89], [-1.94, 1.94, 12.91], [-3.87, 1.94, 14.87], [1.95, 7.76, 14.87], [-0.0, 7.77, 16.79], [-1.91, 1.87, 16.7], [-5.83, 5.84, 32.99], [-2.92, 6.79, 33.17], [-4.86, 7.78, 31.32], [-3.89, 4.85, 31.32], [-2.91, 6.8, 31.2], [-4.86, 7.77, 29.21], [-3.88, 4.87, 29.21], [-5.83, 5.83, 29.24], [-2.91, 6.8, 27.27], [-4.86, 7.78, 27.14], [-3.88, 4.86, 27.14], [-5.83, 5.83, 25.23], [-2.92, 6.8, 25.23], [-4.89, 7.73, 23.21], [-3.93, 4.89, 23.21], [-2.96, 6.76, 23.19], [-4.81, 7.75, 21.09], [-3.91, 4.81, 21.09], [-5.83, 5.83, 21.02], [-2.59, 6.61, 19.09], [-4.44, 7.69, 18.99], [-3.97, 4.44, 18.99], [-3.89, 9.72, 32.99], [-4.86, 2.9, 33.17], [-6.8, 3.89, 31.32], [-1.94, 8.74, 31.32], [-4.86, 2.92, 31.2], [-6.8, 3.88, 29.21], [-1.94, 8.76, 29.21], [-3.89, 9.72, 29.24], [-4.86, 2.91, 27.27], [-6.8, 3.89, 27.14], [-1.94, 8.74, 27.14], [-3.89, 9.72, 25.23], [-4.86, 2.91, 25.23], [-6.77, 3.93, 23.21], [-1.98, 8.78, 23.43], [-4.9, 2.96, 23.19], [-6.85, 3.91, 21.09], [-1.96, 8.74, 21.39], [-3.89, 9.72, 21.2], [-5.05, 2.59, 19.09], [-7.22, 3.97, 18.99], [-1.81, 8.44, 19.4], [-1.94, 3.89, 32.99], [0.97, 4.84, 33.17], [-0.97, 5.83, 31.32], [-0.0, 2.91, 31.32], [0.97, 4.86, 31.2], [-0.97, 5.83, 29.21], [0.01, 2.93, 29.21], [-1.94, 3.89, 29.24], [0.97, 4.86, 27.27], [-0.97, 5.83, 27.14], [0.0, 2.91, 27.14], [-1.94, 3.89, 25.23], [0.97, 4.86, 25.23], [-1.0, 5.79, 23.43], [0.05, 2.88, 23.21], [1.01, 4.82, 23.19], [-0.96, 5.82, 21.39], [0.02, 2.96, 21.09], [-1.94, 3.89, 21.2], [1.16, 5.19, 19.09], [-0.66, 5.96, 19.4], [0.08, 3.34, 18.99], [0.0, 7.78, 32.99], [-0.98, 0.95, 33.17], [-2.91, 1.95, 31.32], [1.94, 6.8, 31.32], [-0.97, 0.97, 31.2], [-2.92, 1.94, 29.21], [1.95, 6.82, 29.21], [0.0, 7.77, 29.24], [-0.97, 0.97, 27.27], [-2.91, 1.94, 27.14], [1.95, 6.8, 27.14], [0.0, 7.77, 25.23], [-0.97, 0.97, 25.23], [-2.88, 1.98, 23.43], [1.99, 6.77, 23.43], [-0.93, 1.01, 23.19], [-2.93, 1.96, 21.39], [1.96, 6.81, 21.39], [0.0, 7.77, 21.48], [-1.3, 1.16, 19.09], [-3.22, 1.81, 19.4], [1.82, 7.11, 19.4]], "largest_force_eV_per_A": 0.045}, "run_times": ["structure search with the learned potential PET-MAD and D3 (148 atoms): 296 s on 16 vCPUs (AMD EPYC).", "r²SCAN+rVV10 relaxation of a slab in our DFT code, 7 runs (60 to 148 atoms): 88 to 871 s each on 16 vCPUs (Intel Xeon).", "r²SCAN+rVV10 single point of a slab in our DFT code, 7 runs (60 to 148 atoms): 35 to 445 s each on 16 vCPUs (Intel Xeon)."]}